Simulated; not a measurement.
{"guest": "Sn", "face": "ZrSi₂(021)", "about": "Sn in place of Zr, from the face inwards. That bears on whether it gathers at the face of a growing film of ZrSi2, or is buried in it. The face was cut from the crystal with a = 3.70, b = 14.79, c = 3.67 Å, with Si outermost.", "method": "Plane-wave PAW DFT in VASP 6.6.1, with its usual datasets at 450 eV. rev-vdW-DF2 made the structures, from the proposals of the learned potential PET-MAD. RPBE, BEEF-vdW and r²SCAN+rVV10 are single points on those, with all lengths scaled to each one's own lattice. The face is an ideal one, in a small cell with no other defect, and energies are electronic unless they say otherwise. The slab is Zr16Si32, 12.2 Å thick with its lowest 16 atoms held, in a cell of 0.61 nm² by 25.7 Å. Its k-mesh is 3×3 for structures and 4×5 shifted for energies, which are extrapolated from a Gaussian smearing of 0.2 eV, and have a dipole correction. The slab's runs have no spin, and each state was tested for a magnet from one start in rev-vdW-DF2. Against rev-vdW-DF2's, lengths are +0.7% in RPBE, +0.0% in BEEF-vdW, -0.2% in r²SCAN+rVV10. The guest is counted from solid α-Sn, and the atom that it replaces from solid Zr, which needn't be in equilibrium with this compound.", "search": "One Zr atom was replaced in each of 3 of its planes. At each site, PET-MAD relaxed 32 starts up to 1.5 Å off the site, and DFT the lowest one or two that stayed within 2.4 Å of it and left the other atoms on theirs. Any structure in which whole planes of the film had slid was set aside, even if lower, since these values are for the unfaulted film. The guest may be lower between the atoms, on top of the face, or where a neighbour has filled the site, none of which is sought here, and nor is any barrier.", "known_errors": ["Our check against measurements, mostly quoted ones, had only lone atoms in pure metals, with no halogen and only two on a lattice site. It added the interstitials' zero-point energies. For the deepest H's energy against the enthalpy of solution in the bulk, in 14 cases (H), rev-vdW-DF2 was off by a mean 0.11 eV (24% of their mean size), and by 21% in the changes between them, which met our mark. The first figure is 42% in RPBE, 52% in BEEF-vdW and 23% in r²SCAN+rVV10. For the face's state against the deepest, beside the enthalpy of segregation, in 15 cases (C, S, Si and H), rev-vdW-DF2 was off by a mean 0.29 eV (23% of their mean size), and by 56% in the changes between them, which missed our mark. The first figure is 25% in RPBE, 25% in BEEF-vdW and 30% in r²SCAN+rVV10. Those on a lattice site were off by 0.70 eV (50%) and 0.75 eV (79%), against measurements that we had marked beforehand as weak.", "In random samples, the differences between a case's states and tops moved by a mean 0.01 eV (1% of their mean size) and at most 0.10 eV, in 174 cases, with two more k-points each way in rev-vdW-DF2. Lone atoms' formation energies then moved by a mean 0.01 eV (1% of their mean size) and at most 0.14 eV, in 171 cases. The Bader charges' grid wasn't tested.", "Our DFT code, a second code with its own datasets, differed on the energies between states and tops by a mean 0.02 eV (1% of their mean size) and at most 0.14 eV, in 122 cases, and in r²SCAN+rVV10 by a mean 0.02 eV (1% of their mean size) and at most 0.15 eV, in 122 cases. It didn't repeat the formation energies.", "On lattice sites, a larger slab moved those differences in rev-vdW-DF2 by a mean 0.11 eV (13% of their mean size) and at most 0.53 eV, in 18 cases, and the formation energies by a mean 0.09 eV (5% of their mean size) and at most 0.59 eV, in 20 cases.", "Between the atoms, a larger slab moved those differences in rev-vdW-DF2 by a mean 0.08 eV (4% of their mean size) and at most 0.37 eV, in 9 cases, and the formation energies by a mean 0.05 eV (4% of their mean size) and at most 0.20 eV, in 9 cases.", "With three times the starts, on the same potential, 1 of 119 states and 1 of 15 tops were new or over 0.05 eV lower."], "sites": [{"site_under_the_outermost_atoms_Å": 1.1, "the_guest_lies": "beside or over the vacancy, rather than in it", "formation_energy_eV": {"rev-vdW-DF2": 2.82, "RPBE": 2.82, "BEEF-vdW": 2.82, "r²SCAN+rVV10": 3.21, "range": "0.39 eV, 13% of their mean size", "signs": "agree"}, "in_rev-vdW-DF2": {"move_off_the_site_Å": 1.98, "height_over_the_clean_face's_outermost_atoms_Å": 0.89, "nearest_neighbours_Å": {"Si": [2.78, 2.78, 2.79]}, "bader_charge_e": 0.39, "largest_move_of_a_film_atom_Å": 0.31, "it_and_its_neighbours_Å": "Sn 0.00 0.00 0.89; Si 2.28 -1.31 -0.01; Si -2.29 -0.49 -0.61; Si 1.46 2.20 -0.02"}}, {"site_under_the_outermost_atoms_Å": 4.3, "the_guest_lies": "in the site", "formation_energy_eV": {"rev-vdW-DF2": 5.14, "RPBE": 5.11, "BEEF-vdW": 5.27, "r²SCAN+rVV10": 5.62, "range": "0.51 eV, 10% of their mean size", "signs": "agree"}, "in_rev-vdW-DF2": {"move_off_the_site_Å": 0.32, "height_over_the_clean_face's_outermost_atoms_Å": -4.3, "nearest_neighbours_Å": {"Si": [2.72, 2.78, 2.8, 2.81, 2.82, 2.86, 2.86, 2.89]}, "bader_charge_e": 0.39, "largest_move_of_a_film_atom_Å": 0.25, "it_and_its_neighbours_Å": "Sn 0.00 0.00 -4.30; Si -2.53 -0.59 -3.49; Si -2.08 1.54 -5.32; Si 0.00 1.89 -2.23; Si -1.20 -2.32 -5.32; Si 0.78 -1.76 -2.24; Si 1.44 2.15 -5.50; Si -0.77 -0.20 -7.04; Si 2.22 -1.39 -5.53"}}, {"site_under_the_outermost_atoms_Å": 4.6, "outcome": "No minimum was found with the guest on that site. DFT's starts ended 3 with one of the film's atoms moved by over 1.5 Å."}], "run_times": ["rev-vdW-DF2 single points on a crystal at several volumes in VASP, 3 runs (2 to 6 atoms): 289 to 877 s each on 16 vCPUs (AMD EPYC, Intel Xeon).", "RPBE single points on a crystal at several volumes in VASP, 3 runs (2 to 6 atoms): 39 to 248 s each on 16 vCPUs (Intel Xeon).", "BEEF-vdW single points on a crystal at several volumes in VASP, 3 runs (2 to 6 atoms): 356 to 932 s each on 16 vCPUs (Intel Xeon).", "r²SCAN+rVV10 single points on a crystal at several volumes in VASP, 3 runs (2 to 6 atoms): 272 to 2,069 s each on 16 vCPUs (AMD EPYC).", "a search with the learned potential PET-MAD, 4 runs (48 atoms): 33 to 46 s each on 16 vCPUs (AMD EPYC, Intel Xeon).", "rev-vdW-DF2 relaxation of a slab in VASP, with the learned potential PET-MAD choosing the steps, 7 runs (48 atoms): 374 to 2,555 s each on 16 vCPUs (AMD EPYC, Intel Xeon).", "rev-vdW-DF2 single point on a slab in VASP, with Bader's charges by critic2, 3 runs (48 atoms): 431 to 777 s each on 16 vCPUs (AMD EPYC, Intel Xeon).", "RPBE, BEEF-vdW and r²SCAN+rVV10 single points on a slab in VASP, 3 runs (48 atoms): 1,363 to 3,975 s each on 16 vCPUs (AMD EPYC).", "rev-vdW-DF2 test for spin in VASP, 3 runs (48 atoms): 939 to 5,082 s each on 16 vCPUs (AMD EPYC)."]}